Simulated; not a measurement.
{"step": "CH3Cl* → CH3* + Cl*", "face": "NiSi(111)", "about": "Part of a network of reactions for the thermal atomic layer deposition of NiSi on itself. The slab was cut from the crystal at rev-vdW-DF2's lattice (a = 5.156, b = 3.364, c = 5.600 Å), and is 8.2 Å thick, with its lowest 57% of atoms held and Ni and Si outermost. In rev-vdW-DF2 it had the lowest surface energy, by only 1 to 3%, of 39 endings of 9 low-index faces that aren't polar, each in its smallest cell, at chemical potentials midway between those of the film's equilibria with its two neighbouring solids. In rev-vdW-DF2's tests of this slab with Cl, CO and an adatom, a finer k-mesh than the energies' moved an energy of adsorption by up to 0.01 eV (0.8%), a wider cell (where the site was the same) by 0.009 eV (0.7%), and more held layers by 0.03 eV (2.3%), where the percentages are of those energies' mean size.", "method": "Plane-wave PAW DFT in our DFT code. rev-vdW-DF2 made the structures and vibrations, from starts that learned potentials proposed, and r²SCAN+rVV10, optB88-vdW and RPBE are single points on those structures. optB88-vdW is close kin to rev-vdW-DF2, so their agreement shows little, and RPBE has no dispersion, so it binds large fragments too weakly. A star marks what is adsorbed. Each fragment is alone in its cell on a clean face, where a film that grows is crowded and rough. Energies are electronic, with no zero-point energy unless they say so. The slab is Ni42Si48, with its lowest 51 atoms held, in a cell of 1.16 nm² by 25 Å, with a dipole correction. Its k-mesh is 2×2 shifted for structures and 3×3 shifted for energies, which are extrapolated from a Gaussian smearing of 0.2 eV. Each energy had a search for lower electronic states. rev-vdW-DF2's also tested for a magnet, and the other methods have spin only where it found one. Wavenumbers are with the slab held still, so by the reduced mass the stretch of a bond to one of its atoms is too low, by up to about half where that atom is much the lighter. Reactants and products are each at their lowest found, and apart, from runs that aren't among those timed here. Free molecules and solids were relaxed in rev-vdW-DF2 too, in cells and meshes of their own, and each method has one cutoff for them and the slab. Atoms count as bonded within 1.22 times the sum of their covalent radii plus 0.1 Å, and hollows of different stacking aren't told apart.", "search": "The learned potential PET-MAD began 18 scans and 40 guesses with the bonds half made, and refined the lowest, which it also tried at 24 other places. Another learned potential climbed from 32 copies of the lowest tops. DFT tried 4 of the lowest paths, and a lower one may exist. Moves between sites and conformers are taken to be faster than the step. One calculator jumped between all these structures, which is the likely cause of any warning on its trajectory's energy.", "known_errors": ["Against 15 barriers of small molecules on Ru, Rh, Ir and NiAl, derived from measurements (three are those of functionals that match molecular beams, one of them RPBE), the mean absolute error was 0.41 eV (46% of the mean size) in rev-vdW-DF2, 0.50 (55%) in r²SCAN+rVV10, 0.35 (39%) in optB88-vdW and 0.16 (18%) in RPBE. On average rev-vdW-DF2 put the 7 from the gas 0.56 eV (77%) too low, the 5 splittings on the surface 0.29 eV (31%) too low and the 3 recombinations 0.28 eV (22%) too high. In rev-vdW-DF2, 29 differences between them of over 0.2 eV (0.87 on average) were 58% off, and 86% had the right sign. So rev-vdW-DF2 missed our pass mark (0.2 eV and 25%, with differences under 50% off and 85% right in sign). RPBE met it. Trends between faces are barely tested. No measured case had a halogen, a precursor or a large ligand, or was on Mo or a silicide.", "A random 162 steps were searched again on PET-MAD alone, about three times as hard and from another seed. In rev-vdW-DF2 its top was over 0.1 eV lower (about 14% of a typical barrier) in 24, and that much higher in 11. Only 10 of the lower ones were converged saddles that lead to the products, and those were at most 0.5 eV lower.", "As a test of the program alone, VASP made r²SCAN+rVV10 single points on the same structures for 1099 steps of smaller fragments without spin. Its barriers differed from our DFT code's by a mean 0.004 eV (0.6% of their mean size), and by at most 0.03."], "outcome": "The top is a saddle that was converged on DFT's forces, with a negative curvature along its mode. DFT relaxations from its two sides gave the structures before and after it. Those could stop at 0.05 eV/Å, so either may be a shelf and no true minimum.", "top_above_the_reactants_eV": {"rev-vdW-DF2": 0.48, "r²SCAN+rVV10": 0.36, "optB88-vdW": 0.43, "RPBE": 0.46, "range": "0.12 eV, 28% of their mean size (0.12 eV without RPBE)"}, "top_above_the_free_molecule_eV": {"rev-vdW-DF2": 0.08, "r²SCAN+rVV10": -0.09, "optB88-vdW": 0.01, "RPBE": 0.58, "range": "0.67 eV, 353% of their mean size (0.17 eV without RPBE)", "signs": "differ"}, "reaction_energy_eV": {"rev-vdW-DF2": -2.48, "r²SCAN+rVV10": -2.77, "optB88-vdW": -2.51, "RPBE": -2.44, "range": "0.33 eV, 13% of their mean size (0.29 eV without RPBE)", "signs": "agree"}, "rates": {"about": "By transition-state theory, at kT/h over the highest in free energy of the top and the two sides, with no tunnelling, diffusion or count of equivalent paths. Where two fragments meet, a constant is per site, and is to be multiplied by both coverages. The adsorbate's atoms vibrate harmonically on a rigid slab, with imaginary modes and those under 50 cm⁻¹ raised to that, which understates the entropy of what is loosely bound.", "°C": [200, 300, 400], "forward": {"rev-vdW-DF2_zero_point_change_to_the_top_eV": -0.1, "rev-vdW-DF2_prefactor_over_the_top_at_300_°C_per_s": "6.3e+12", "log10_rate_constant_per_s": {"rev-vdW-DF2": [8.8, 9.5, 10.1], "r²SCAN+rVV10": [9.9, 10.5, 10.9], "optB88-vdW": [9.2, 9.9, 10.4], "RPBE": [8.9, 9.7, 10.2], "range": [1.1, 1.0, 0.8], "range_without_RPBE": [1.1, 1.0, 0.8]}}, "backward": {"rev-vdW-DF2_zero_point_change_to_the_top_eV": -0.07, "rev-vdW-DF2_prefactor_over_the_top_at_300_°C_per_s": "5.8e+13", "log10_rate_constant_per_s": {"rev-vdW-DF2": [-17.1, -11.6, -7.8], "r²SCAN+rVV10": [-19.0, -13.2, -9.2], "optB88-vdW": [-16.9, -11.5, -7.6], "RPBE": [-16.5, -11.1, -7.3], "range": [2.5, 2.1, 1.9], "range_without_RPBE": [2.1, 1.7, 1.6]}}, "from_the_gas": {"about": "Of an ideal gas that is trapped at every collision, and then either leaves or takes this step, on 15 sites a nm².", "collisions_per_site_and_s_at_10_Pa": [11000.0, 10000.0, 9500.0], "log10_chance_per_collision": {"rev-vdW-DF2": [-2.3, -2.1, -1.8], "r²SCAN+rVV10": [-0.6, -0.6, -0.7], "optB88-vdW": [-1.5, -1.4, -1.3], "RPBE": [-7.6, -6.4, -5.5], "range": [7.0, 5.8, 4.8], "range_without_RPBE": [1.7, 1.5, 1.1]}}}, "in_rev-vdW-DF2": {"apart": {"CH3Cl*": "no bond to the slab", "CH3*": "C to 1 Si", "Cl*": "Cl to 1 Si"}, "along_the_path": {"before": {"eV_against_the_top_on_the_structures_mesh": -0.48, "parting_C1–Cl5_Å": 1.81, "bonded": "no bond to the slab"}, "top": {"eV_against_the_top_on_the_structures_mesh": 0.0, "parting_C1–Cl5_Å": 2.39, "bonded": "Cl to 1 Si"}, "after": {"eV_against_the_top_on_the_structures_mesh": -2.01, "parting_C1–Cl5_Å": 3.41, "bonded": "C to 1 Si; Cl to 1 Si"}}, "at_the_top": {"bonds_to_the_slab_Å": {"Cl5–Si(s)": [2.17]}, "own_bonds_Å": {"C1–H2": 1.09, "C1–H3": 1.09, "C1–H4": 1.09}, "bader_charge_e": -0.46, "bader_charges_e": {"C1": -0.04, "H2": 0.07, "H3": 0.06, "H4": 0.06, "Cl5": -0.6}, "work_function_eV": {"clean": 4.92, "with_it": 4.57}, "moment_of_the_cell_μB": 0.57, "largest_move_of_a_slab_atom_Å": 0.06, "wavenumbers_cm-1": "260i 50 60 70 91 94 246 535 554 867 1362 1366 3009 3175 3190", "structure_Å": "C1 0.00 0.00 3.08; H2 -1.01 -0.33 2.83; H3 0.43 0.81 2.50; H4 0.37 -0.16 4.09; Cl5 1.17 -1.81 2.06; Si(s) 1.75 -1.81 -0.03"}}, "notes": ["In RPBE the reactant lies above the free molecule at this structure, so that method's rates here mean little.", "No barrier was sought between the gas and its adsorbed state."], "run_times": ["a search for a fragment's poses with the learned potential PET-MAD (95 atoms): 238 s on 16 vCPUs (AMD EPYC).", "a search for a step's saddles with the learned potential PET-MAD (95 atoms): 1,216 s on 16 vCPUs (AMD EPYC).", "rev-vdW-DF2 search for a saddle and its ends in our DFT code, with the learned potential PET-MAD choosing the steps, 3 runs (95 atoms): 791 to 4,649 s each on 16 vCPUs (AMD EPYC).", "rev-vdW-DF2 relaxation of a slab in our DFT code (90 atoms): 40 s on 16 vCPUs (AMD EPYC).", "rev-vdW-DF2 single point on a slab in our DFT code, with a search for lower electronic states, 4 runs (90 to 95 atoms): 27 to 602 s each on 16 vCPUs (AMD EPYC).", "r²SCAN+rVV10 single point on a slab in our DFT code, with a search for lower electronic states, 3 runs (90 to 95 atoms): 126 to 500 s each on 16 vCPUs (AMD EPYC, Intel Xeon).", "optB88-vdW single point on a slab in our DFT code, with a search for lower electronic states, 3 runs (90 to 95 atoms): 44 to 305 s each on 16 vCPUs (AMD EPYC).", "RPBE single point on a slab in our DFT code, with a search for lower electronic states, 3 runs (90 to 95 atoms): 29 to 269 s each on 16 vCPUs (AMD EPYC).", "searches for saddles and their ends with a learned potential, and not DFT (95 atoms): 37 s on one shared H100.", "rev-vdW-DF2 force constants of an adsorbate by finite differences in our DFT code, 2 runs (95 atoms): 584 to 1,012 s each on 16 vCPUs (AMD EPYC)."]}